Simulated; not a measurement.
{"formula": "FeF3", "space_group": "Pm-3m", "property": "magnetic ground state among collinear orders", "method": {"name": "r²SCAN+U (U = 2.5 eV on Fe)", "program": "dft", "known_error": "On oxides and halides with a U in our tests, it told rightly whether a magnet has a net moment or is an antiferromagnet in 158 of 184, missed measured ordered moments by 0.3 μB on average, and gave an order to 10 of 11 that really have none. Its competing phases and elements may have used one too. Put on one zero, their energies agreed within 0.13 meV per atom in nine of ten, but about one magnetic run in fifty ended in another state."}, "notes": ["The moments are spins alone, and a site's is that within a sphere whose radius is about 0.4 of its atom's shortest bond.", "In our tests on five chlorides and bromides, the gap in r²SCAN with a U was up to 1.5 eV too narrow. We have tested no fluoride, whose gap may be several eV too narrow."], "caution": "Some of these results are doubtful; see the notes after them.", "structure": {"cell": {"a": 3.855}, "sites": [["Fe", "1a", 0, 0, 0], ["F", "3d", 0.5, 0, 0]], "relaxed_in": "r²SCAN+U (U = 2.5 eV on Fe)", "starting_structure": "a calculated one from the Materials Project"}, "values": {"magnetic_order": "antiferromagnetic", "kind_of_order_is_decided_in_this_method": true, "net_moment_μB_per_formula_unit": 0.0, "site_moments_μB": {"Fe": [4.08, -4.08]}, "list_of_orders": [{"order": "the ground state's order (spins opposed in all of the Fe–Fe pairs at 3.87 Å and none at 5.47 Å)", "energy_meV_per_magnetic_atom": -173}, {"order": "spins opposed in 2/3 of the Fe–Fe pairs at 3.87 Å and 1/3 at 5.47 Å", "energy_meV_per_magnetic_atom": -119}, {"order": "spins opposed in 2/3 of the Fe–Fe pairs at 3.87 Å and 2/3 at 5.47 Å", "energy_meV_per_magnetic_atom": -119}, {"order": "spins opposed in 1/3 of the Fe–Fe pairs at 3.87 Å and 1/3 at 5.47 Å", "energy_meV_per_magnetic_atom": -61}, {"order": "parallel spins", "energy_meV_per_magnetic_atom": 0}]}, "ground_state": {"method": "r²SCAN+U", "program": "dft", "energy_above_hull_meV_per_atom": 9}, "notes_on_the_results": {"notes": ["By their coarse meshes of k-points, the list's energies can be several meV off.", "The crystal's relaxation began in space group P321 with 12 atoms in the primitive cell, and ended within 0.03 Å of the higher symmetry of space group Pm-3m.", "The crystal lies 9 meV per atom above another structure of this formula, a measured one (COD 1000476) in space group R-3c.", "Spins are opposed in all of the Fe–Fe pairs at 3.85 Å and in none at 5.45 Å. The spins form alternating (111) layers, 2.2 Å apart. The pairs that F bridges at over 140° are Fe–F–Fe at 3.85 Å (180°), all opposed.", "This is the lowest state found from seven collinear starts. The list's distances and energies, per Fe, are from rougher runs with fewer k-points, on the structure relaxed from parallel spins. With the two compared states relaxed and with the full k-points, this state lies 175 meV per Fe below parallel spins. The list leaves out further states, from −61 up."]}}